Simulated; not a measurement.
{"formula": "La2RuPd3Ge4", "space_group": "P-4m2", "property": "relaxed structure and formation energy", "method": {"name": "r²SCAN", "program": "dft", "known_error": "On alloys and other crystals with few anions or none in our tests, it missed measured formation enthalpies by 0.05 eV per atom and volumes by 1.5% on average. Its competing phases and elements may have used any of our builds. Put on one zero, their energies agreed within 0.13 meV per atom in nine of ten, but about one magnetic run in fifty ended in another state."}, "notes": ["A learned potential took the relaxation's first steps, and DFT finished it. No distortion of lower symmetry was looked for, except any that an order of spins or orbitals brings, so the crystal may be unstable against one.", "The hull is built from a list of measured and predicted phases of these elements, in the same method. Most of those were relaxed by a learned potential and then loosely by DFT, which in a few left the potential's cell as it was.", "In our tests the cohesive energies of 22 transition metals missed by 0.4 eV per atom on average, and a compound carries its elements' errors in proportion.", "The states at the Fermi level are averaged over about 0.1 eV.", "A label such as Pd1 counts that element's sites, in the structure's order.", "Our list of phases has no other structure of this formula, so none was compared."], "structure": {"cell": {"a": 4.295, "c": 10.386}, "sites": [["La", "2g", 0, 0.5, 0.2552], ["Ru", "1a", 0, 0, 0], ["Pd", "1b", 0.5, 0.5, 0], ["Pd", "2g", 0, 0.5, 0.6303], ["Ge", "1c", 0.5, 0.5, 0.5], ["Ge", "1d", 0, 0, 0.5], ["Ge", "2g", 0, 0.5, 0.8742]], "relaxed_in": "r²SCAN", "before_relaxation": {"source": "a calculated one from the Alexandria database", "space_group": "P-4m2", "cell": {"a": 4.315, "c": 10.467}, "sites": [["La", "2g", 0, 0.5, 0.2557], ["Ru", "1a", 0, 0, 0], ["Pd", "1b", 0.5, 0.5, 0], ["Pd", "2g", 0, 0.5, 0.6332], ["Ge", "1c", 0.5, 0.5, 0.5], ["Ge", "1d", 0, 0, 0.5], ["Ge", "2g", 0, 0.5, 0.874]]}}, "values": {"formation_energy_eV_per_atom": -0.83, "energy_above_hull_meV_per_atom": 19, "cohesive_energy_eV_per_atom": 5.03, "band_gap_eV": 0.0, "states_at_fermi_level_per_eV_per_atom": 0.41, "unenhanced_sommerfeld_coefficient_mJ_per_K2_per_mol_of_atoms": 0.98, "density_g_per_cm3": 8.57, "volume_Å3_per_atom": 19.16, "magnetic_order": "none", "dimensions_of_bonding": 3, "is_polar": false, "nearest_neighbours_Å": {"Pd–Ge": 2.51, "Ru–Ge": 2.51, "La–Pd": 3.26}, "neighbours": {"La": "6 Pd (4 at 3.26 and 2 at 3.41 Å), 8 Ge (4 at 3.32 and 4 at 3.33 Å) and 2 Ru at 3.41 Å [1 more Ge at 3.96 Å]", "Ru": "4 Ge at 2.51 Å, 4 Pd at 3.04 Å and 4 La at 3.41 Å", "Pd1": "4 Ge at 2.51 Å, 4 Ru at 3.04 Å and 4 La at 3.41 Å", "Pd2": "5 Ge (1 at 2.53 and 4 at 2.54 Å) and 4 La at 3.26 Å", "Ge1 and Ge2": "4 Pd at 2.54 Å, 4 Ge at 3.04 Å and 4 La at 3.33 Å", "Ge3": "2 Ru at 2.51 Å, 3 Pd (2 at 2.51 and 1 at 2.53 Å) and 4 La at 3.32 Å [1 more La at 3.96 Å]"}, "lowest_mixture_of_other_formulas": [{"formula": "LaPd2Ge2", "space_group": "I4/mmm", "share_of_atoms": 0.75, "formation_energy_eV_per_atom": -0.886, "structure_is_from": "the Materials Project"}, {"formula": "LaRu2Ge2", "space_group": "I4/mmm", "share_of_atoms": 0.25, "formation_energy_eV_per_atom": -0.738, "structure_is_from": "the Materials Project"}], "energy_above_that_mixture_meV_per_atom": 19}, "notes_on_the_results": {"notes": ["The formation energy is relative to double hcp La, hcp Ru, fcc Pd (ferromagnetic in r²SCAN, unlike the real metal; the moments lower that metal by about 10 meV per Pd atom) and diamond Ge.", "No lower state came from starting with parallel or opposed spins."]}, "run_times": {"relaxation_and_ground_state": ["The learned potential PET-MAD, first guess at the structure, which DFT may not use (10 atoms): 13 s on 4 vCPUs (AMD EPYC).", "r²SCAN single point, 9 runs (10 atoms): from 13 s (192 k-points, spin-polarised, light settings) to 39 s (486 k-points) on 4 vCPUs (AMD EPYC), summing to 3.0 min.", "r²SCAN single point, 3 runs (20 atoms, spin-polarised, light settings): from 22 s (100 k-points) to 37 s (128 k-points) on 16 vCPUs (AMD EPYC), summing to 84 s.", "r²SCAN relaxation (10 atoms, 196 k-points, 5 steps): 53 s on 4 vCPUs (Intel Xeon).", "r²SCAN relaxation (10 atoms, 486 k-points, 4 steps): 18 s on 16 vCPUs (AMD EPYC).", "r²SCAN single point with band energies (10 atoms, 256 k-points, bands at 126 k-points): 12 s on 16 vCPUs (AMD EPYC).", "Together these used 47 vCPU-minutes."]}}